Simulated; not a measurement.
{"formula": "Mg4Au2Ge", "space_group": "R-3m", "property": "Mössbauer parameters", "of": {"nucleus": "197Au"}, "method": {"name": "r²SCAN", "program": "dft", "known_error": "Those of linear gold(I) were 11 to 38% too small, and those of square-planar gold(III) up to 1.9 mm/s off, most of all where the measured one is near zero."}, "notes": ["Spin–orbit coupling is left out, which can move the gradients at and beside Au. In our tests it moved some heavy elements' by next to nothing, and Bi's in Bi₂Se₃ by over half.", "The line was fitted to shifts from −1.47 to +2.45 mm/s, so one outside that range may be further off."], "values": {"sites": {"Au": {"isomer_shift_mm_per_s": null, "quadrupole_splitting_mm_per_s": 0.18, "Vzz_1e21_V_per_m2": 1.69, "asymmetry": 0, "Vzz_axis": "along c (towards a neighbouring Mg)"}}}, "structure": {"cell": {"a": 4.536, "c": 23.283}, "sites": [["Mg", "6c", 0, 0, 0.1281], ["Mg", "6c", 0, 0, 0.3784], ["Au", "6c", 0, 0, 0.2447], ["Ge", "3a", 0, 0, 0]], "relaxed_in": "r²SCAN", "starting_structure": "a calculated one from the Alexandria database"}, "ground_state": {"method": "r²SCAN", "program": "dft", "energy_above_hull_meV_per_atom": 103, "magnetic_order": "none"}, "notes_on_the_results": {"notes": ["The parameters are for atoms at rest. Velocities are for the γ ray of 77.3 keV. The splitting has the sign of eQVzz, for the ground level's tabulated quadrupole moment Q of +547 mb (Stone, IAEA, INDC(NDS)-0833, 2021).", "At Au the isomer shift comes out as +6.10 mm/s.", "At Au, a coarser mesh of k-points changes the quadrupole splitting by 0.01 mm/s.", "By Löwdin's projections in the DFT code, Au's d orbitals hold 9.83 electrons, and dxy + dx²−y² − (dxz + dyz)/2 − dz² is 0.00, with z along the axis of Vzz. These counts move charge from anions to cations, so they compare only between sites with like neighbours, and to about 0.03 electron. A positive imbalance makes Vzz more positive, but uneven p orbitals, which aren't counted, often outweigh it.", "The isomer shift is against a source in Pt, from the density at the nucleus by a straight line that is fitted to the measured shifts of 12 sites. It misses those by nearly a fifth of their range, so the shift isn't given as a value."]}, "run_times": {"this_property": ["r²SCAN single point with electric field gradients (7 atoms, 2,916 k-points): 72 s on 4 vCPUs (Intel Xeon).", "r²SCAN single point with electric field gradients on a coarser k-mesh as a check (7 atoms, 1,372 k-points): 70 s on 4 vCPUs (Intel Xeon).", "r²SCAN single point (7 atoms, 784 k-points): 16 s on 4 vCPUs (AMD EPYC).", "Together these used 11 vCPU-minutes."]}}